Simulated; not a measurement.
{"formula": "MgGeP2", "space_group": "I-42d", "property": "Raman spectrum", "method": {"name": "harmonic modes at Γ, from force constants, Born charges and Raman tensors by perturbation theory in r²SCAN, with Placzek's formula for a powder's areas at 532 nm and 300 K, off resonance", "program": "The DFT code, with our own scripts for the modes, their symmetries and their areas", "known_error": "In our tests on 40 insulators, half of 110 measured Raman lines were met within 1.4%, and nine in ten within 7%; the line of largest area was the one that is measured strongest in 8 of 10 crystals (whose spectra we took from memory), and no efficiency was set against a measured one."}, "notes": ["Strongest means of largest area. Widths aren't calculated, and a narrow line may stand taller.", "Only a few kinds of bond are examined in naming a mode's motion, so it may also stretch others.", "The remaining notes are on the crystal's structure and ground state.", "The gap in r²SCAN is typically 20 to 30% too narrow, by our tests."], "caution": "Some of these results are doubtful; see the notes after them.", "structure": {"cell": {"a": 5.765, "c": 10.616}, "sites": [["Mg", "4a", 0, 0, 0], ["Ge", "4b", 0, 0, 0.5], ["P", "8d", 0.2804, 0.25, 0.125]], "relaxed_in": "r²SCAN", "starting_structure": "a calculated one from the Materials Project"}, "values": {"lines_allowed_by_symmetry": 13, "strongest_line_cm-1": 155, "strongest_line_percent_of_area": 33, "strongest_line_efficiency_1e-9_per_cm_per_sr": 1000, "total_efficiency_1e-9_per_cm_per_sr": 3000, "lines": [{"frequency_cm-1": 115, "symmetry": "E", "area_percent_of_strongest": 6, "kinetic_energy_and_motion": "P 39%, Ge 34%, Mg 27%"}, {"frequency_cm-1": 142, "symmetry": "B2", "area_percent_of_strongest": "<1", "kinetic_energy_and_motion": "Mg 43%, Ge 31%, P 26%"}, {"frequency_cm-1": 152, "symmetry": "B1", "area_percent_of_strongest": 15, "kinetic_energy_and_motion": "Ge 44%, Mg 37%, P 19%"}, {"frequency_cm-1": 155, "symmetry": "E", "area_percent_of_strongest": 100, "kinetic_energy_and_motion": "Ge 43%, P 37%, Mg 20%"}, {"frequency_cm-1": 264, "symmetry": "E", "area_percent_of_strongest": 14, "kinetic_energy_and_motion": "Mg 59%, Ge 39%"}, {"frequency_cm-1": 277, "symmetry": "B1", "area_percent_of_strongest": "<1", "kinetic_energy_and_motion": "Ge 53%, Mg 44%"}, {"frequency_cm-1": 315, "symmetry": "A1", "area_percent_of_strongest": 71, "kinetic_energy_and_motion": "P 100%"}, {"frequency_cm-1": 339, "symmetry": "B2", "area_percent_of_strongest": 8, "kinetic_energy_and_motion": "P 54%, Mg 39%"}, {"frequency_cm-1": 340, "symmetry": "E", "area_percent_of_strongest": 4, "kinetic_energy_and_motion": "Mg 50%, P 47%"}, {"frequency_cm-1": 372, "symmetry": "E", "area_percent_of_strongest": 27, "kinetic_energy_and_motion": "P 75%, Ge 20%; stretches Ge–P"}, {"frequency_cm-1": 375, "symmetry": "E", "area_percent_of_strongest": 11, "kinetic_energy_and_motion": "P 61%, Mg 24%, Ge 16%; stretches Ge–P"}, {"frequency_cm-1": 381, "symmetry": "B2", "area_percent_of_strongest": 18, "kinetic_energy_and_motion": "P 81%, Ge 16%; stretches Ge–P"}, {"frequency_cm-1": 389, "symmetry": "B1", "area_percent_of_strongest": 24, "kinetic_energy_and_motion": "P 78%, Mg 19%"}], "optical_modes_by_where_symmetry_allows_them": {"Raman": "A1 + 3B1", "Raman and infrared": "3B2 + 6E", "neither Raman nor infrared": "2A2"}, "mean_electronic_permittivity": 8.38}, "ground_state": {"method": "r²SCAN", "program": "dft", "energy_above_hull_meV_per_atom": 4, "magnetic_order": "none"}, "notes_on_the_results": {"notes": ["The line at 315 cm⁻¹ is 71% as strong as the strongest, so the calculation's error could make them change places.", "With a least direct gap of only 1.73 eV in r²SCAN, the Raman strengths are rough, and in our test a gap of 1.2 eV gave ZnO the wrong strongest line. They grow fast as a gap narrows, so any error in the gap shows in them, and a laser of 2.33 eV that is near the real gap, or above it, gives other strengths, by resonance.", "Polar modes are given at their transverse frequencies, with only the Raman area that is scattered within about 15 cm⁻¹ of those. Their longitudinal and oblique waves scatter at other frequencies, up to 419 cm⁻¹, and are left out of the lines, the total and the shares.", "A separate calculation of its harmonic spectrum, by frozen waves, found no imaginary mode at its own wavevectors."]}, "run_times": {"this_property": ["r²SCAN DFPT Γ-point phonons, permittivity and Born charges with their ground state (8 atoms, 5×5×5 k-mesh, further k-points of its own for the field's response): 55 s on 4 vCPUs (AMD EPYC 9R45).", "r²SCAN DFPT Raman tensors and χ⁽²⁾ with their ground state (8 atoms, 4×4×4 k-mesh, 7×7×7 k-mesh for the density and further k-points of its own for the field's response): 63 s on 16 vCPUs (AMD EPYC).", "Together these used 20 vCPU-minutes."]}}